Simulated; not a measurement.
{"formula": "V4Si2C", "space_group": "Pbam", "property": "plasma frequency and Fermi velocity", "method": {"name": "r²SCAN", "program": "The DFT code and BoltzTraP2 26.3.1", "known_error": "In our tests on 28 metals, its plasma frequencies missed the measured ones by 13% in the median and were mostly too high, most of all in the magnets Fe and FeSn, at 1.7 and 2.6 times the measured."}, "notes": ["BoltzTraP2 interpolated the bands from 508 irreducible k-points. The sums over the Fermi surface are at 300 K, without spin–orbit coupling. The plasma frequency is Drude's, unscreened. All electrons are taken to have one mean free path λ, which isn't calculated. Correlations that make electrons heavier are left out."], "structure": {"cell": {"a": 6.483, "b": 8.965, "c": 2.941}, "sites": [["V", "4g", 0.1806, 0.0798, 0], ["V", "4h", 0.1404, 0.7999, 0.5], ["Si", "4g", 0.0643, 0.3659, 0], ["C", "2b", 0, 0, 0.5]], "relaxed_in": "r²SCAN", "starting_structure": "a calculated one from the Alexandria database"}, "values": {"plasma_frequency_eV": 3.03, "rms_fermi_velocity_1e5_m_per_s": 2.73, "resistivity_times_mean_free_path_1e-16_ohm_m2": 16.0, "lowest_plasma_frequency_eV": 2.35, "highest_plasma_frequency_eV": 3.44, "resistivity_times_mean_free_path_along_best_axis_1e-16_ohm_m2": 13.1, "resistivity_times_mean_free_path_along_worst_axis_1e-16_ohm_m2": 25.1}, "ground_state": {"method": "r²SCAN", "program": "dft", "energy_above_hull_meV_per_atom": 97, "magnetic_order": "none"}, "notes_on_the_results": {"notes": ["The plasma frequency is 3.44 eV along b, 3.20 along c and 2.35 along a, with a root mean square of 3.03. On their own k-mesh, these sums have 0.58 states per eV and atom at the Fermi level.", "The resistivity times λ is 13.1 × 10⁻¹⁶ Ω m² along c, 14.0 along b and 25.1 along a, with a harmonic mean of 16.0."]}, "run_times": {"this_property": ["r²SCAN single point with band energies, 5 runs (14 atoms, 280 k-points): from 10 s (bands at 90 k-points) to 18 s (bands at 508 k-points) on 16 vCPUs (AMD EPYC), summing to 70 s.", "BoltzTraP2, band interpolation and Boltzmann transport, 3 runs (14 atoms): from 3 s (11 bands, 90 irreducible k-points) to 6 s (14 bands, 508 irreducible k-points) on 4 vCPUs (AMD EPYC), summing to 14 s.", "Together these used 20 vCPU-minutes."]}}